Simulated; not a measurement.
{"formula": "CrMoF6", "space_group": "R-3", "property": "magnetic ground state among collinear orders", "method": {"name": "r²SCAN+U (U = 1 eV on Cr and 2.7 eV on Mo)", "program": "dft", "known_error": "On oxides and halides with a U in our tests, it told rightly whether a magnet has a net moment or is an antiferromagnet in 158 of 184, missed measured ordered moments by 0.3 μB on average, and gave an order to 10 of 11 that really have none. Its competing phases and elements may have used one too. Put on one zero, their energies agreed within 0.13 meV per atom in nine of ten, but about one magnetic run in fifty ended in another state."}, "notes": ["The moments are spins alone, and a site's is that within a sphere whose radius is about 0.4 of its atom's shortest bond. That holds only a third to three quarters of a 4d or 5d ion's spin.", "The gap in r²SCAN+U may be too narrow, but a U on Mo or W can also open a gap in a crystal that is really a metal."], "caution": "Some of these results are doubtful; see the notes after them.", "structure": {"cell": {"a": 5.067, "c": 13.883}, "sites": [["Cr", "3a", 0, 0, 0], ["Mo", "3b", 0, 0, 0.5], ["F", "18f", 0.0156, 0.3725, 0.7467]], "relaxed_in": "r²SCAN+U (U = 1 eV on Cr and 2.7 eV on Mo)", "starting_structure": "a calculated one from the Materials Project"}, "values": {"magnetic_order": "ferrimagnetic", "kind_of_order_is_decided_in_this_method": true, "net_moment_μB_per_formula_unit": 0.0, "site_moments_μB": {"Cr": 2.38, "Mo": -1.75}, "list_of_orders": [{"order": "the ground state's order (spins opposed in all of the Cr–Mo pairs at 3.72 Å, none of the Mo–Mo pairs at 5.04 Å and none of the Cr–Cr pairs at 5.46 Å)", "energy_meV_per_magnetic_atom": -6.2}, {"order": "spins opposed in 5/6 of the Cr–Mo pairs at 3.72 Å, 1/3 of the Mo–Mo pairs at 5.04 Å and 1/3 of the Cr–Cr pairs at 5.46 Å", "energy_meV_per_magnetic_atom": -4.9}, {"order": "spins opposed in 2/3 of the Cr–Mo pairs at 3.72 Å, 2/3 of the Mo–Mo pairs at 5.04 Å and 2/3 of the Cr–Cr pairs at 5.46 Å", "energy_meV_per_magnetic_atom": -3.7}, {"order": "parallel spins", "energy_meV_per_magnetic_atom": 0}]}, "ground_state": {"method": "r²SCAN+U", "program": "dft", "energy_above_hull_meV_per_atom": 0}, "notes_on_the_results": {"notes": ["By their coarse meshes of k-points, the list's energies can be several meV off.", "Spins are opposed in all of the Cr–Mo pairs at 3.73 Å and in none of the Cr–Cr pairs at 5.07 Å.", "This is the lowest state found from ten collinear starts. The list's distances and energies, per Cr or Mo atom, are from rougher runs with fewer k-points, on the structure relaxed from parallel spins. With the two compared states relaxed and with the full k-points, this state lies 7.8 meV per Cr or Mo atom below parallel spins. The list leaves out further states, from −3.0 up."]}}